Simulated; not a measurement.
{"formula": "C24H22CoN8O4S2", "space_group": "P-1", "property": "relaxed structure and formation energy", "method": {"name": "r²SCAN+rVV10", "program": "dft", "known_error": "On molecular and organic crystals with hydrogen in our tests, none with a Hubbard U, it put 14 formation energies 0.1 eV per atom below their measured enthalpies, and made volumes 5% too small, on average. Its competing phases and elements may have used any of our builds. Put on one zero, their energies agreed within 0.13 meV per atom in nine of ten, but about one magnetic run in fifty ended in another state."}, "notes": ["The hull is built from a list of measured and predicted phases of these elements, in the same method. Most of those were relaxed by a learned potential and then loosely by DFT, which in a few left the potential's cell as it was.", "In our tests the cohesive energies of 22 transition metals missed by 0.4 eV per atom on average, and a compound carries its elements' errors in proportion.", "The formation energy leaves out zero-point energy, which matters with so much hydrogen, and in our tests those of compounds rich in N–H bonds lay 0.06 to 0.19 eV per atom below their measured enthalpies.", "The cohesive energy is relative to free atoms, and not to free molecules.", "An organic compound can lie far above the hull and still keep, since its bonds change only over high barriers.", "The groups are judged by their atoms' distances, and leave out bonds to metals.", "A label such as C1 counts that element's sites, in the structure's order.", "Our list of phases has no other structure of this formula, so none was compared.", "Without a U, the gap in r²SCAN+rVV10 of a compound with moments on an open d shell can be several times too narrow.", "r²SCAN+rVV10 can choose the wrong magnetic order, or give one to a crystal that really has none."], "caution": "Some of these results are doubtful; see the notes after them.", "values": {"formation_energy_eV_per_atom": -0.158, "energy_above_hull_meV_per_atom": 212, "cohesive_energy_eV_per_atom": 5.03, "band_gap_eV": 1.43, "gap_is_direct": false, "least_direct_gap_eV": 1.48, "density_g_per_cm3": 1.63, "volume_Å3_per_atom": 10.15, "magnetic_order": "ferromagnetic", "kind_of_order_is_decided_in_this_method": false, "net_moment_μB_per_formula_unit": 3.0, "covalent_groups_of_non_metals_per_formula_unit": {"C11H9N3O": 2, "CNS": 2, "H2O": 2}, "dimensions_of_bonding": 0, "is_polar": false, "nearest_neighbours_Å": {"O–H": 0.97, "N–H": 1.02, "C–H": 1.08, "C–N": 1.17, "C–O": 1.22, "C–C": 1.38, "C–S": 1.63, "Co–N": 2.06}, "neighbours": {"Co": "4 N (2 at 2.06 and 2 at 2.12 Å) and 2 O at 2.08 Å [CoN₄O₂ octahedron]", "C1, C2, C11 and C12": "1 H at 1.08 to 1.09 Å, 1 N at 1.33 to 1.34 Å and 1 C at 1.38 to 1.39 Å (N–C–C 123°)", "C3, C4, C8 and C10": "1 H at 1.08 Å and 2 C at 1.38 to 1.40 Å (C–C–C 118 to 119°)", "C5": "1 N at 1.39 Å and 2 C at 1.40 Å", "C6": "1 O at 1.22 Å, 1 N at 1.37 Å and 1 C at 1.50 Å", "C7": "3 C (1 at 1.39, 1 at 1.40 and 1 at 1.50 Å)", "C9": "1 N at 1.17 Å and 1 S at 1.63 Å (N–C–S 179°)", "O1": "1 C at 1.22 Å", "O2": "2 H at 0.97 and 1.00 Å (109° apart) and 1 Co at 2.08 Å", "N1": "2 C at 1.34 Å (118° apart) and 1 Co at 2.12 Å", "N2": "1 C at 1.17 Å and 1 Co at 2.06 Å (C–N–Co 158°)", "N3": "1 H at 1.02 Å and 2 C at 1.37 and 1.39 Å (C–N–C 126°)", "N4": "2 C at 1.33 and 1.34 Å (118° apart)", "H1, H2, H3, H4, H5, H8, H9 and H11": "1 C at 1.08 to 1.09 Å", "H6": "1 N at 1.02 Å, facing 1 S at 2.54 Å (N–H···S 165°)", "H7": "1 O at 0.97 Å, facing 1 S at 2.31 Å (O–H···S 166°)", "H10": "1 O at 1.00 Å, facing 1 N at 1.74 Å (O–H···N 160°)", "S": "1 C at 1.63 Å"}, "lowest_mixture_of_other_formulas": [{"formula": "NH4CH2O2N", "space_group": "Ibam", "share_of_atoms": 0.361, "formation_energy_eV_per_atom": -0.731, "structure_is_from": "the Materials Project"}, {"formula": "C", "share_of_atoms": 0.347}, {"formula": "(NH4)2S", "space_group": "Fm-3m", "share_of_atoms": 0.12, "formation_energy_eV_per_atom": -0.377, "structure_is_from": "OQMD"}, {"formula": "C3H6N6", "space_group": "P2_1/c", "share_of_atoms": 0.068, "formation_energy_eV_per_atom": -0.23}, {"formula": "NH3", "space_group": "P2_13", "share_of_atoms": 0.066, "formation_energy_eV_per_atom": -0.365, "structure_is_from": "the Materials Project"}, {"formula": "Co3S4", "space_group": "Fd-3m", "share_of_atoms": 0.038, "formation_energy_eV_per_atom": -0.559, "structure_is_from": "the Materials Project"}], "energy_above_that_mixture_meV_per_atom": 212}, "structure": {"cell": {"a": 6.893, "b": 9.25, "c": 10.581, "alpha": 80.89, "beta": 76.13, "gamma": 71.66}, "sites": [["Co", "1a", 0, 0, 0], ["C", "2i", 0.0553, 0.9151, 0.7227], ["C", "2i", 0.1054, 0.7073, 0.8739], ["C", "2i", 0.1033, 0.824, 0.6212], ["C", "2i", 0.1588, 0.6067, 0.7794], ["C", "2i", 0.1577, 0.6651, 0.6493], ["C", "2i", 0.1684, 0.5945, 0.4326], ["C", "2i", 0.2592, 0.4695, 0.3428], ["C", "2i", 0.2622, 0.5132, 0.21], ["C", "2i", 0.2969, 0.1704, 0.7987], ["C", "2i", 0.3354, 0.3151, 0.3823], ["C", "2i", 0.3453, 0.4012, 0.1235], ["C", "2i", 0.4127, 0.2112, 0.288], ["O", "2i", 0.0575, 0.7185, 0.3967], ["O", "2i", 0.2835, 0.8635, 0.0442], ["N", "2i", 0.0555, 0.8594, 0.8475], ["N", "2i", 0.1559, 0.136, 0.8692], ["N", "2i", 0.2168, 0.5621, 0.5544], ["N", "2i", 0.4197, 0.2526, 0.1608], ["H", "2i", 0.0174, 0.0384, 0.7035], ["H", "2i", 0.1007, 0.6665, 0.9761], ["H", "2i", 0.1018, 0.8751, 0.5225], ["H", "2i", 0.2002, 0.4844, 0.8056], ["H", "2i", 0.2021, 0.6326, 0.1768], ["H", "2i", 0.2944, 0.4528, 0.5827], ["H", "2i", 0.3343, 0.8581, 0.1236], ["H", "2i", 0.3346, 0.2721, 0.4838], ["H", "2i", 0.3554, 0.4303, 0.019], ["H", "2i", 0.4053, 0.8392, 0.97], ["H", "2i", 0.4711, 0.0898, 0.3157], ["S", "2i", 0.4975, 0.2148, 0.7023]], "relaxed_in": "r²SCAN+rVV10", "before_relaxation": {"source": "a measured one from the Crystallography Open Database", "space_group": "P-1", "cell": {"a": 7.065, "b": 9.394, "c": 10.594, "alpha": 81.43, "beta": 76.34, "gamma": 71.7}, "sites": [["Co", "1a", 0, 0, 0], ["C", "2i", 0.0605, 0.9145, 0.72], ["C", "2i", 0.1054, 0.7106, 0.8685], ["C", "2i", 0.1077, 0.8233, 0.6186], ["C", "2i", 0.1567, 0.6116, 0.774], ["C", "2i", 0.1578, 0.6679, 0.6461], ["C", "2i", 0.172, 0.5941, 0.4304], ["C", "2i", 0.2621, 0.4658, 0.3421], ["C", "2i", 0.2661, 0.5084, 0.2109], ["C", "2i", 0.2889, 0.1741, 0.8028], ["C", "2i", 0.3341, 0.3146, 0.3801], ["C", "2i", 0.3466, 0.3991, 0.1244], ["C", "2i", 0.4102, 0.2119, 0.2852], ["O", "2i", 0.0678, 0.7175, 0.3941], ["O", "2i", 0.2779, 0.8674, 0.0469], ["N", "2i", 0.0585, 0.8606, 0.8444], ["N", "2i", 0.156, 0.138, 0.8717], ["N", "2i", 0.2178, 0.5618, 0.5514], ["N", "2i", 0.4194, 0.2524, 0.1584], ["H", "2i", 0.0281, 0.0203, 0.7002], ["H", "2i", 0.1031, 0.6702, 0.9564], ["H", "2i", 0.1058, 0.8663, 0.5317], ["H", "2i", 0.1907, 0.5062, 0.7965], ["H", "2i", 0.2144, 0.611, 0.1813], ["H", "2i", 0.29, 0.462, 0.566], ["H", "2i", 0.315, 0.861, 0.1164], ["H", "2i", 0.3317, 0.2813, 0.4695], ["H", "2i", 0.351, 0.4297, 0.0344], ["H", "2i", 0.379, 0.847, 0.9857], ["H", "2i", 0.4578, 0.1081, 0.3121], ["S", "2i", 0.4831, 0.2213, 0.7056]]}}, "measured": ["Measured at 173 K: a = 7.065 Å, b = 9.394 Å, c = 10.594 Å, α = 81.43°, β = 76.34° and γ = 71.70° (Uebler and LaDuca, Acta Crystallographica E, 2012; COD 2235452). The relaxed volume is 4.2% smaller. In the measured cell, the relaxed fractional coordinates put every atom but H within 0.11 Å of its measured place, and every H within 0.22 Å. A measured place of H is often rough, above all where it was found with X-rays, which hardly see H and put it too near the atom that it is bonded to."], "notes_on_the_results": {"notes": ["DFT reaches this structure both by itself and after a learned potential has taken the relaxation's first steps. No distortion of lower symmetry was looked for, except any that an order of spins or orbitals brings, so the crystal may be unstable against one.", "The lowest orders that were compared lie within 1 meV per magnetic atom of each other, so in this method the crystal would order only below about 10 K, if at all, unless other pairs of spins couple more strongly.", "The strongest bonds, judged by their lengths, form separate CoC₂₄O₄N₈H₂₂S₂ groups, and the shortest contact between those is N–H at 1.74 Å. Between atoms other than H it is O–N at 2.70 Å.", "The formation energy is relative to ferromagnetic fcc Co (lower in r²SCAN+rVV10 than its usual form), graphite, O₂ molecules, N₂ molecules, H₂ molecules and orthorhombic S₈.", "The magnetic order is undecided, since the lowest states are too close to rank with confidence.", "The gap depends on the order: in r²SCAN+rVV10 and on the same k-points, another state, with opposed spins and no net moment, has a gap that is 0.06 eV wider.", "With one of its ions in another spin state, the crystal lies lower than in the state to which the values belong.", "The band gap is indirect, from the zone-boundary point k = (0, 0, 0.5) to the zone-boundary point k = (0.5, 0, 0). Both edges of the gap belong to the minority spin. The least direct gap within one spin lies at the zone-boundary point k = (0.5, 0, 0). Here k is in the reciprocal axes of the conventional cell."]}, "run_times": {"relaxation_and_ground_state": ["The learned potential PET-OMat, first guess at the structure, which DFT may not use (61 atoms): 30 s on 4 vCPUs (AMD EPYC).", "r²SCAN+rVV10 single point, 19 runs: from 6 s (61 atoms, 18 k-points, light settings) to 71 s (61 atoms, 18 k-points, spin-polarised) on 16 vCPUs, summing to 9.8 min.", "r²SCAN+rVV10 relaxation, 8 runs (spin-polarised): from 27 s (61 atoms, 18 k-points, 2 steps) to 3.5 min (61 atoms, 18 k-points, 15 steps) on 16 vCPUs, summing to 12 min.", "r²SCAN+rVV10 single point with band energies, 3 runs (61 atoms, 72 k-points, spin-polarised): from 81 s (bands at 30 k-points) to 3.8 min (bands at 77 k-points) on 16 vCPUs, summing to 8.5 min.", "Together these used 8.1 vCPU-hours."]}}